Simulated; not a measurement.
{"formula": "Sn4As3Se", "space_group": "C2/m", "property": "Mössbauer parameters", "of": {"nucleus": "119Sn"}, "method": {"name": "r²SCAN+rVV10", "program": "dft", "known_error": "In our tests its isomer shifts missed 27 measured ones by 0.12 mm/s on average, and its splittings were typically a quarter off, and too large for tin(II)."}, "notes": ["The parameters are for atoms at rest. Velocities are for the γ ray of 23.87 keV. The splitting has the sign of eQVzz, for the excited level's tabulated quadrupole moment Q of −132 mb (Stone, IAEA, INDC(NDS)-0833, 2021). A site's number counts its element's sites in the structure's order.", "The isomer shift is against CaSnO₃ or SnO₂, from the density at the nucleus by a straight line that is fitted to the measured shifts of 27 sites. How well it ranks similar crystals hasn't been tested.", "Spin–orbit coupling is left out, which can move the gradients at and beside Sn. In our tests it moved some heavy elements' by next to nothing, and Bi's in Bi₂Se₃ by over half."], "values": {"sites": {"Sn1": {"isomer_shift_mm_per_s": 2.84, "quadrupole_splitting_mm_per_s": 0.51, "Vzz_1e21_V_per_m2": -6.04, "asymmetry": 0.3, "Vzz_axis": "towards a neighbouring As"}, "Sn2": {"isomer_shift_mm_per_s": 2.68, "quadrupole_splitting_mm_per_s": -0.41, "Vzz_1e21_V_per_m2": 4.97, "asymmetry": 0.06, "Vzz_axis": "along its bonds to As and Se"}}, "mean_isomer_shift_mm_per_s": 2.76}, "structure": {"cell": {"a": 13.593, "b": 4.084, "c": 7.073, "beta": 100.48}, "sites": [["Sn", "4i", 0.131, 0, 0.3673], ["Sn", "4i", 0.3735, 0, 0.116], ["As", "2a", 0, 0, 0], ["As", "4i", 0.2446, 0, 0.7478], ["Se", "2d", 0, 0.5, 0.5]], "relaxed_in": "r²SCAN+rVV10", "starting_structure": "a calculated one from the Alexandria database"}, "ground_state": {"method": "r²SCAN+rVV10", "program": "dft", "energy_above_hull_meV_per_atom": 34, "magnetic_order": "none"}, "notes_on_the_results": {"notes": ["By Löwdin's projections, Sn1's valence shell holds 1.65 s and 2.01 p electrons, of which the p orbital along the axis of Vzz holds 0.70 electrons, and the two across it 0.65 each on average; Sn2's valence shell holds 1.61 s and 2.06 p electrons, of which the p orbital along the axis of Vzz holds 0.66 electrons, and the two across it 0.70 each on average. These counts move charge from anions to cations, so they compare only between sites with like neighbours, and to about 0.03 electron. In our tests an imbalance of under 0.2 electron followed the gradient poorly. In a few test crystals an s electron was worth about +3.6 mm/s of shift, and a p electron −0.4.", "The remaining notes are on the crystal's structure and ground state.", "The crystal's relaxation began in space group P1 with 8 atoms in the primitive cell, and ended within 0.03 Å of the higher symmetry of space group C2/m."]}, "run_times": {"this_property": ["r²SCAN+rVV10 single point with electric field gradients, 2 runs (8 atoms): 51 s (1,024 k-points) and 89 s (2,000 k-points) on 16 vCPUs (AMD EPYC).", "r²SCAN+rVV10 single point (8 atoms, 432 k-points): 37 s on 16 vCPUs (AMD EPYC).", "Together these used 47 vCPU-minutes."]}}